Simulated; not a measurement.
{"formula": "Ca2MgRh4P3", "space_group": "P-4m2", "property": "optical response and colour of a metal", "method": {"name": "r²SCAN", "program": "dft", "known_error": "In our tests on 21 metals, its reflectance near 633 nm missed the measured one by 4 percentage points in the median, but by 19 to 28 in copper, TiN and AuAl₂, and in an earlier test by 38 in VN."}, "notes": ["The spectrum is that of independent particles, without local fields or spin–orbit coupling. The free electrons' damping isn't calculated, but taken as 0.1 eV. The transitions between bands are smeared by 0.1 eV, and their lifetimes, which would smooth peaks and dips, are left out.", "A reflectance is a flat surface's at normal incidence, and the colour is that of its mirror reflection in daylight. They and ε are means over polarisations. The film is free-standing and has that mean ε, and the sunlight is AM1.5G. The sphere is far smaller than the wavelength, and a value for a range is a mean over photon energy.", "The lowest plasmon is taken as the first energy at which ε₁ rises through zero with an ε₂ under 2, or under 5 if that zero is sharp. The strongest peak of energy loss can lie far higher. Over 8 eV ε₁ often grazes zero, so the plasmon can be many eV wide, and another zero could have counted. Its energy hasn't been tested against measurement."], "values": {"unscreened_plasma_energy_of_free_electrons_eV": 3.46, "least_unscreened_plasma_energy_over_polarisations_eV": 3.27, "polarisation_of_plasmon_and_onset": "along c", "lowest_plasmon_eV": 18.12, "interband_onset_eV": null, "reflectance_percent": {"450 nm": 49, "550 nm": 55, "633 nm": 55, "650 nm": 55}, "permittivity_at_633_nm": {"ε1": -1.1, "ε2": 17}, "interband_ε2": {"0.5 eV": 41, "0.75 eV": 44, "1 eV": 38, "1.25 eV": 30, "1.5 eV": 21, "2 eV": 17, "3 eV": 9.6, "5 eV": 5.0}, "plasmonic_quality_−ε1/ε2_at_633_nm": 0.07, "colour_CIELAB": {"L*": 79, "a*": -3, "b*": 5, "C*": 6}, "sunlight_absorbed_by_an_opaque_piece_percent": 44, "daylight_through_a_10_nm_film_percent": 27, "width_of_hyperbolic_range_eV": 0.0, "absorption_of_a_small_sphere_in_water_um2_per_um3": {"400 to 700 nm": 20, "700 to 1350 nm": 5.4}, "mean_interband_ε2_from_800_to_2500_nm": 35}, "structure": {"cell": {"a": 4.009, "c": 10.209}, "sites": [["Ca", "2g", 0, 0.5, 0.2532], ["Mg", "1a", 0, 0, 0], ["Rh", "1c", 0.5, 0.5, 0.5], ["Rh", "1d", 0, 0, 0.5], ["Rh", "2g", 0, 0.5, 0.8499], ["P", "1b", 0.5, 0.5, 0], ["P", "2g", 0, 0.5, 0.6297]], "relaxed_in": "r²SCAN", "starting_structure": "a calculated one from the Alexandria database"}, "ground_state": {"method": "r²SCAN", "program": "dft", "energy_above_hull_meV_per_atom": 52, "magnetic_order": "none"}, "notes_on_the_results": {"notes": ["The free electrons' plasma energy is 3.46 eV (3.3 across c and 3.8 along c). The plasmon is given for light polarised along c, where the crystal conducts best. That polarisation's ε₁ first rises through zero at 0.55 eV, but with an ε₂ of 80 that is too damped to count as a plasmon. The lowest zero that is sharp, or has little loss, is the plasmon at 18.12 eV.", "Up to 8 eV, the mean ε₂ of the transitions between bands has a local peak of 44 at 0.8 eV. For light polarised along c, the ε₂ of the transitions between bands is already over 1 at 0.3 eV, the lowest energy that is looked at, so no onset is given. A clear window, in which it stays under 1 just above the plasmon, is looked for only where the plasmon lies under 5 eV.", "At 633 nm, by axis, ε is 4.2 + 18i across c and −12 + 16i along c. Depending on the polarisation, it reflects 48% across c and 68% along c, a contrast of 20 points.", "The absorption of a small sphere of it in water has no strong, clear peak between 0.5 and 5 eV, but rises to 58 μm² per μm³ by 5 eV. The sphere's plasmon needs ε₁ near −3.5 and a small ε₂.", "From 0.85 eV to 2.40 eV, ε₁ is negative for one polarisation and positive for another, and that is the widest of several such stretches. But to count as hyperbolic it has to be larger in size than ε₂ in both, and no such range is 0.05 eV wide. Within that stretch it comes nearest at 1.76 eV, where ε is 5.4 + 17i across c and −14 + 20i along c."]}, "run_times": {"this_property": ["r²SCAN single point with independent-particle optics (10 atoms, 384 k-points, 192-point k-mesh for the optics, 139 bands, k·p interpolation between the k-points): 74 s on 4 vCPUs (AMD EPYC)."]}}